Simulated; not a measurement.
{"formula": "LuCoC2", "space_group": "Amm2", "property": "sound speeds, the Debye temperature, and rough estimates of the thermal conductivity", "method": {"name": "Christoffel's equation for sound, starting from the crystal as relaxed in LDA", "program": "dft", "run_in": "LDA", "by_quantity": ["Debye temperature, longitudinal speed of sound, transverse speed of sound: LDA, from the elastic constants"], "in_general": "The elastic constants, from strained cells in the ground state's own method, give the speeds and the Debye temperature. Cahill's model gives the conductivity of a glass, and Slack's formula a rough one for the crystal, with no scattering calculated and the anharmonicity guessed from Poisson's ratio. In our test on 51 measured crystals, with r²SCAN's elastic constants, Slack's was typically off by a factor of 2.6, either way. The ground state's own program gives the stresses. Our own scripts fit the elastic constants to them, and apply the published formulas."}, "values": {"longitudinal_sound_speed_of_a_polycrystal_in_km/s": 6.01, "shear_sound_speed_of_a_polycrystal_in_km/s": 3.4, "Debye_mean_of_the_sound_speeds_in_km/s": 3.74, "highest_sound_speed_in_any_direction_in_km/s": 7.11, "lowest_sound_speed_in_any_direction_in_km/s": 3.09, "acoustic_impedance_of_a_polycrystal_in_MRayl": 59.9, "Debye_temperature_from_the_elastic_constants_in_K": 505, "least_lattice_thermal_conductivity_at_300_K_by_Cahill's_model_in_W/(m_K)": 1.23, "lattice_thermal_conductivity_at_300_K_by_Slack's_formula_in_W/(m_K)": null}, "structure": {"cell": {"a": 3.355, "b": 4.412, "c": 5.807}, "sites": [["Lu", "2a", 0, 0, 0], ["Co", "2b", 0.5, 0, 0.3838], ["C", "4e", 0.5, 0.1555, 0.6949]], "relaxed_in": "LDA", "starting_structure": "a calculated one from the Materials Project"}, "notes_on_the_results": {"notes": ["Sound, from the elastic constants by the DFT code's LDA: in a polycrystal 6.01 km/s lengthwise and 3.40 in shear, from a bulk modulus of 206 GPa, a shear modulus of 115 GPa and a density of 9.97 g/cm³. Its acoustic impedance is 59.9 MRayl.", "The three waves' speeds in km/s are 5.00, 3.21 and 3.14 along a; 7.00, 3.98 and 3.14 along b; 6.36, 3.98 and 3.21 along c. Over all directions they range from 3.09 to 7.11.", "Debye temperature: 505 K, from a mean speed of 3.74 km/s, which is over the single crystal's directions and weights the slowest waves most.", "Cahill's model gives 1.23 W/(m K) at 300 K for the conductivity that its lattice would have as a glass, which is roughly the least that it could have.", "In LDA it is a metal, whose electrons carry and scatter heat, so Slack's estimate is left out."]}, "run_times": {"this_calculation": ["LDA relaxation in a fixed cell for the elastic constants, 6 runs (4 atoms, 8,800 k-points): from 93 s to 2.4 min (both of those: 5 steps) on 16 vCPUs, summing to 12 min."]}}